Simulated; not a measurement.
{"formula": "Cu3ZnW4O16", "space_group": "P1", "property": "effective masses", "method": {"name": "r²SCAN without spin–orbit coupling or phonons, as the bare bands' conductivity masses, averaged over each edge's carriers at 300 K", "program": "The DFT code and BoltzTraP2 26.3.1"}, "notes": ["A carrier's mass is the harmonic mean over directions.", "The distance to the next band is the least at one k-point, among the states within 0.1 eV of the edge.", "The moments are held in their order, which a real crystal may have lost at 300 K. Another order, even of nearly the same energy, can halve or double a heavy mass.", "Values are capped at 50 mₑ. A heavier mass is only rough, and the interpolation's noise can make it far too light.", "The calculated cell is nearly 4 copies of a smaller one. That folds the bands, so the next band can be the same one, brought from another wavevector.", "The remaining notes are on the crystal's structure and ground state.", "r²SCAN can choose the wrong magnetic order, or give one to a crystal that really has none."], "caution": "Some of these results are doubtful; see the notes after them.", "structure": {"cell": {"a": 4.697, "b": 4.877, "c": 11.68, "alpha": 88.34, "beta": 83.64, "gamma": 87.63}, "sites": [["Cu", "1a", 0, 0, 0], ["Cu", "1a", 0.0041, 0.4908, 0.8417], ["Cu", "1a", 0.9867, 0.9935, 0.5019], ["Zn", "1a", 0.9829, 0.4792, 0.3288], ["W", "1a", 0.47, 0.4955, 0.5837], ["W", "1a", 0.4933, 0.5085, 0.0843], ["W", "1a", 0.5155, 0.9894, 0.7581], ["W", "1a", 0.512, -0.0034, 0.2609], ["O", "1a", 0.2338, 0.1486, 0.8623], ["O", "1a", 0.2319, 0.145, 0.3643], ["O", "1a", 0.2355, 0.664, 0.4923], ["O", "1a", 0.2566, 0.6777, 0.995], ["O", "1a", 0.2733, 0.1885, 0.6268], ["O", "1a", 0.279, 0.6717, 0.7306], ["O", "1a", 0.2887, 0.6858, 0.2293], ["O", "1a", 0.2923, 0.2024, 0.1276], ["O", "1a", 0.7112, 0.2966, 0.7184], ["O", "1a", 0.7045, 0.8136, 0.6119], ["O", "1a", 0.7223, 0.3092, 0.2225], ["O", "1a", 0.7252, 0.822, 0.1136], ["O", "1a", 0.7442, 0.8271, 0.3512], ["O", "1a", 0.7503, 0.8153, 0.8476], ["O", "1a", 0.7537, 0.3349, 0.4844], ["O", "1a", 0.7716, 0.3439, 0.9823]], "relaxed_in": "r²SCAN", "starting_structure": "a calculated one from the Materials Project"}, "values": {"electron_mass_mₑ": 19, "electron_masses_by_direction_mₑ": {"at 11° from the normal to the bc plane": 9.7, "at 25° from [01−1]": 27, "at 21° from [111]": "over 50"}, "electron_density_of_states_mass_mₑ": 13, "effective_density_of_conduction_states_at_300_K_per_cm3": 1.1e+21, "distance_to_the_next_conduction_band_of_its_spin_eV": 0.07, "hole_mass_mₑ": 6.3, "hole_masses_by_direction_mₑ": {"at 8° from a": 2.4, "at 7° from [1−1−1]": 19, "at 25° from the normal to the ac plane": "over 50"}, "hole_density_of_states_mass_mₑ": 5.9, "effective_density_of_valence_states_at_300_K_per_cm3": 3.6e+20, "distance_to_the_next_valence_band_of_its_spin_eV": 0.15}, "ground_state": {"method": "r²SCAN", "program": "dft", "energy_above_hull_meV_per_atom": 7, "magnetic_order": "antiferromagnetic"}, "notes_on_the_results": {"notes": ["Electrons: 9.69 mₑ at 11° from the normal to the bc plane, 26.9 at 25° from [01−1] and 64 at 21° from [111], with a harmonic mean of 19.2. Their density-of-states mass, with all bands and valleys, is 12.6 mₑ. At the edge's own wavevector, the next band of its spin lies 0.11 eV higher. Among the states within 0.1 eV of the edge, that vertical distance falls to about 0.07 eV.", "Holes: 2.41 mₑ at 8° from a, 19.0 at 7° from [1−1−1] and 120 at 25° from the normal to the ac plane, with a harmonic mean of 6.30. Their density-of-states mass, with all bands and valleys, is 5.87 mₑ. At the edge's own wavevector, the next band of its spin lies 0.24 eV lower. Among the states within 0.1 eV of the edge, that vertical distance falls to about 0.15 eV.", "The gap of these bands, 1.08 eV, is well under HSE06's, 3.39, but HSE06 can overstate the gaps of such compounds, so either may be the nearer.", "The remaining notes are on the crystal's structure and ground state.", "Without a U, the gap in r²SCAN of a compound with moments on an open d shell can be several times too narrow."], "on_the_method": {"known_error": "We have no test on magnets or on bands as narrow as its electrons' and holes', whose masses depend strongly on the functional, and whose real carriers often hop as small polarons."}}, "run_times": {"this_property": ["r²SCAN single point with band energies, 8 runs (48 atoms, 96 k-points, spin-polarised): from 2.2 min (bands at 1 k-point) to 6.0 min (bands at 151 k-points) on 16 vCPUs, summing to 36 min.", "BoltzTraP2, band interpolation and Boltzmann transport (48 atoms, 12 bands, 323 irreducible k-points): 6 s on 4 vCPUs (AMD EPYC).", "Together these used 9.5 vCPU-hours."]}}